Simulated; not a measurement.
{"formula": "RbMgScSe3", "space_group": "P2_1/m", "property": "relaxed structure and formation energy", "method": {"name": "r²SCAN+rVV10", "program": "dft"}, "notes": ["A learned potential took the relaxation's first steps, and DFT finished it. No distortion of lower symmetry was looked for, except any that an order of spins or orbitals brings, so the crystal may be unstable against one.", "The hull is built from a list of measured and predicted phases of these elements, in the same method. Most of those were relaxed by a learned potential and then loosely by DFT, which in a few left the potential's cell as it was.", "In our tests the cohesive energies of 22 transition metals missed by 0.4 eV per atom on average, and a compound carries its elements' errors in proportion.", "A label such as Se1 counts that element's sites, in the structure's order.", "The formation energy is relative to bcc Rb, hcp Mg, hcp Sc (ferromagnetic in r²SCAN+rVV10, unlike the real metal; the moments lower that metal by about 40 meV per Sc atom) and trigonal Se.", "Our list of phases has no other structure of this formula, so none was compared.", "The gap in r²SCAN+rVV10 is typically 20 to 30% too narrow, by our tests."], "values": {"formation_energy_eV_per_atom": -1.689, "energy_above_hull_meV_per_atom": 47, "cohesive_energy_eV_per_atom": 4.18, "band_gap_eV": 2.15, "gap_is_direct": true, "least_direct_gap_eV": 2.15, "density_g_per_cm3": 3.82, "volume_Å3_per_atom": 28.36, "magnetic_order": "none", "dimensions_of_bonding": 3, "is_polar": false, "nearest_neighbours_Å": {"Mg–Se": 2.49, "Sc–Se": 2.62, "Rb–Se": 3.4}, "neighbours": {"Rb": "7 Se at 3.40 to 3.66 Å", "Mg": "4 Se (1 at 2.49, 2 at 2.53 and 1 at 2.63 Å) [MgSe₄ tetrahedron]", "Sc": "6 Se at 2.62 to 3.06 Å [ScSe₆ octahedron, uneven bonds, angles 84 to 97°]", "Se1": "1 Mg at 2.49 Å, 2 Sc at 2.76 Å and 3 Rb (1 at 3.48 and 2 at 3.55 Å)", "Se2": "3 Sc (1 at 2.62 and 2 at 2.73 Å) and 2 Rb at 3.40 Å", "Se3": "3 Mg (2 at 2.53 and 1 at 2.63 Å), 1 Sc at 3.06 Å and 2 Rb at 3.66 Å"}, "shortest_distances_of_other_pairs_Å": {"Mg–Mg": 3.08, "Mg–Sc": 3.43, "Sc–Sc": 3.76}, "lowest_mixture_of_other_formulas": [{"formula": "RbScSe2", "space_group": "R-3m", "share_of_atoms": 0.667, "formation_energy_eV_per_atom": -1.867, "structure_is_by_analogy": true}, {"formula": "MgSe", "space_group": "Fm-3m", "share_of_atoms": 0.333, "formation_energy_eV_per_atom": -1.473, "structure_is_from": "the Materials Project"}], "energy_above_that_mixture_meV_per_atom": 47}, "structure": {"cell": {"a": 8.92, "b": 4.077, "c": 9.958, "beta": 110.03}, "sites": [["Rb", "2e", 0.2228, 0.25, 0.2454], ["Mg", "2e", 0.0877, 0.25, 0.6162], ["Sc", "2e", 0.6673, 0.25, 0.1246], ["Se", "2e", 0.1239, 0.25, 0.8752], ["Se", "2e", 0.5232, 0.25, 0.8475], ["Se", "2e", 0.7856, 0.25, 0.4515]], "relaxed_in": "r²SCAN+rVV10", "before_relaxation": {"source": "a calculated one from the Alexandria database", "space_group": "P2_1/m", "cell": {"a": 9.108, "b": 4.122, "c": 10.191, "beta": 110.98}, "sites": [["Rb", "2e", 0.2208, 0.25, 0.2406], ["Mg", "2e", 0.0884, 0.25, 0.615], ["Sc", "2e", 0.6654, 0.25, 0.1252], ["Se", "2e", 0.1283, 0.25, 0.8723], ["Se", "2e", 0.523, 0.25, 0.8501], ["Se", "2e", 0.7863, 0.25, 0.4508]]}}, "notes_on_the_results": {"notes": ["Through its 4 Se, Mg shares edges with 2 Mg and 2 Sc, and corners with 2 Mg (Mg–Se–Mg 107°) and 1 Sc. Through its 6 Se, Sc shares edges with 2 Mg and 4 Sc, and a corner with 1 Mg. That count leaves out Rb.", "No moments survive from a start with parallel spins.", "The band gap is direct, at Γ."], "on_the_method": {"known_error": "On compounds with a large volume per atom in our tests, it missed measured formation enthalpies by 0.06 eV per atom and volumes by 1.7% on average. Its competing phases and elements may have used any of our builds. Put on one zero, their energies agreed within 0.13 meV per atom in nine of ten, but about one magnetic run in fifty ended in another state."}}, "run_times": {"relaxation_and_ground_state": ["The learned potential PET-MAD, first guess at the structure, which DFT may not use (12 atoms): 11 s on 4 vCPUs (AMD EPYC).", "r²SCAN+rVV10 single point (12 atoms, 32 k-points, spin-polarised): 24 s on 4 vCPUs (Intel Xeon).", "r²SCAN+rVV10 single point (12 atoms, 120 k-points): 5 s on 16 vCPUs (Intel Xeon).", "r²SCAN+rVV10 relaxation (12 atoms, 32 k-points, 6 steps): 9 s on 16 vCPUs (Intel Xeon).", "r²SCAN+rVV10 single point with band energies (12 atoms, 32 k-points, bands at 88 k-points): 19 s on 16 vCPUs (Intel Xeon).", "r²SCAN+rVV10 single point with band energies (12 atoms, 32 k-points, bands at 11 k-points): 37 s on 4 vCPUs (Intel Xeon).", "Together these used 14 vCPU-minutes."]}}